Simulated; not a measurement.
{"formula": "MgSnMoO6", "space_group": "P4_2nm", "property": "band gap under pressure", "method": {"name": "r²SCAN, from cells of slightly less and more volume with the shape and atoms relaxed, at 0 K", "program": "dft", "known_error": "In our tests of r²SCAN on nine mostly stiff crystals without moments, the gap's dE/d ln V was on average 1.0 eV from the measured one and its dE/dP 7 meV per GPa, though a soft crystal's error per GPa can be many times that."}, "notes": ["The slopes leave out spin–orbit coupling, which can change them.", "The remaining notes are on the crystal's structure and ground state.", "The gap in r²SCAN is typically 20 to 30% too narrow, by our tests."], "caution": "Some of these results are doubtful; see the notes after them.", "values": {"gap_slope_with_pressure_meV_per_GPa": -4.9, "gap_slope_with_log_volume_eV": 0.84, "least_direct_gap_slope_with_log_volume_eV": 0.84, "hydrostatic_bulk_modulus_GPa": 171}, "structure": {"cell": {"a": 4.719, "c": 9.175}, "sites": [["Mg", "2a", 0, 0, 0], ["Sn", "2a", 0, 0, 0.3296], ["Mo", "2a", 0, 0, 0.6678], ["O", "4c", 0.1892, 0.1892, 0.508], ["O", "4c", 0.1936, 0.1936, 0.8175], ["O", "4c", 0.2102, 0.2102, 0.1674]], "relaxed_in": "r²SCAN", "starting_structure": "a calculated one from the Alexandria database"}, "ground_state": {"method": "r²SCAN", "program": "dft", "energy_above_hull_meV_per_atom": 110, "band_gap_eV": 1.51, "band_gap_with_spin_orbit_eV": 1.51, "magnetic_order": "none"}, "notes_on_the_results": {"notes": ["With 2% less and more volume (steps of 0.02 in ln V), and the shape and atoms relaxed, the pressure changes by +3.60 and −3.26 GPa, which is a bulk modulus of 171 GPa. Each 1% of volume changes a by 0.38% and c by 0.24%.", "The r²SCAN gap changes by −15 meV when squeezed and by +19 meV when stretched, so dE/d ln V is 0.84 eV and dE/dP is −4.9 meV per GPa.", "The gap stays direct, so the least direct gap has nearly the same slope.", "A slope of under 1 eV in the volume is within the method's error, so even its sign is unsure."]}, "run_times": {"this_property": ["r²SCAN relaxation in a fixed cell, 5 runs (18 atoms, 192 k-points): from 10 s (4 steps) to 21 s (2 steps) on 16 vCPUs, summing to 81 s.", "r²SCAN single point with band energies, 3 runs (18 atoms, 75 k-points, bands at 30 k-points): 21 to 34 s each on 4 vCPUs (Intel Xeon), summing to 76 s.", "Together these used 27 vCPU-minutes."]}}